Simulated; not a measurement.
{"formula": "TlMoCl6", "space_group": "R-3m", "property": "orbital make-up of the electronic states", "method": {"name": "r²SCAN+U+rVV10 (U = 2.7 eV on Mo), with Löwdin's projections of the states", "program": "our DFT code", "known_error": "In our tests on eleven compounds of Cr to Ni, VASP's U, which acts on other orbitals than our DFT code's, gave the d states 1 to 9 points more of the valence edge, in one made the lowest empty state another band's, and moved the d states' centre up by up to 0.4 eV and the anion's p down by up to 0.6 in the five where those were compared, while another choice of orbitals often changes a share by 10 to 60% of itself."}, "notes": ["Our DFT code projects the states on free atoms' orbitals, made orthogonal by Löwdin's method, and our own script averages over energy, so counts and shares are approximate.", "A shell's centre is the mean energy of the middle 80% of its filled states, over all its element's atoms, and its marks are the means around their 10% and 90% points. Its count includes its share of the bonds, so a formally empty shell has one too.", "Energies are from the valence-band top, and states are counted down to −17 eV. A shell may have gaps between its marks, so its centre is a mean and needn't be a level. Weight in a distant band can pull a mark far out, and the centre too.", "The U lowers the filled states of the shell that it acts on and raises the empty ones, so these figures depend on its size.", "The shares of the highest filled and the lowest empty state are means over any states that are degenerate with them. Those within 0.3 eV can differ, since a flatter band nearby can outweigh that state.", "The rest of the states lies in shells that aren't named, such as most elements' outer s, or in no orbital, as between the atoms. Most metals' empty p shells aren't projected on, so their neighbours' counts and shares take in part of that weight.", "These states are calculated without spin–orbit coupling, which would split Tl 6p.", "The remaining notes are on the crystal's structure and ground state.", "r²SCAN+U+rVV10 can choose the wrong magnetic order, or give one to a crystal that really has none."], "caution": "The crystal's structure or ground state is in some doubt; see the notes after the results.", "structure": {"cell": {"a": 9.298, "c": 8.413}, "sites": [["Tl", "3a", 0, 0, 0], ["Mo", "3b", 0, 0, 0.5], ["Cl", "18h", 0.1184, 0.8816, 0.6605]], "relaxed_in": "r²SCAN+U+rVV10 (U = 2.7 eV on Mo)", "starting_structure": "a calculated one, made by putting other elements into a structure from the Materials Project or the Crystallography Open Database and relaxing it with the learned potential PET-OMat"}, "values": {"filled_shells": {"Tl 6s": {"electrons_per_atom": 2.0, "centre_eV": -3.27, "lower_mark_eV": -5.1, "upper_mark_eV": -1.1}, "Tl 6p": {"electrons_per_atom": 0.7, "centre_eV": null, "lower_mark_eV": null, "upper_mark_eV": -1.2}, "Mo 4d": {"electrons_per_atom": 4.4, "centre_eV": null, "lower_mark_eV": null, "upper_mark_eV": -1.5}, "Cl 3p": {"electrons_per_atom": 5.3, "centre_eV": -2.35, "lower_mark_eV": -4.4, "upper_mark_eV": -0.9}}, "shares_within_0.3_eV_of_the_valence_band_top_percent": {"Cl 3p": 60, "Mo 4d": 31, "Tl 6s": 7, "Tl 6p": 1, "the rest": 1}, "shares_within_0.3_eV_of_the_conduction_band_bottom_percent": {"Mo 4d": 60, "Cl 3p": 36, "Tl 6p": 1, "the rest": 2}, "shares_of_the_highest_filled_state_percent": {"Cl 3p": 61, "Mo 4d": 29, "Tl 6s": 9, "the rest": 1}, "shares_of_the_lowest_empty_state_percent": {"Mo 4d": 61, "Cl 3p": 34, "Tl 6p": 3, "the rest": 2}, "other_spins_edge_below_the_valence_band_top_eV": 0.44, "other_spins_edge_above_the_conduction_band_bottom_eV": 0.76, "top_and_bottom_have_opposite_spins": false}, "ground_state": {"method": "r²SCAN+U+rVV10", "program": "our DFT code", "energy_above_hull_meV_per_atom": 113, "magnetic_order": "ferromagnetic", "kind_of_order_is_decided_in_this_method": false}, "notes_on_the_results": {"notes": ["Part of Tl 6p lies far down, among the s bands, which pull its lower mark down to −15.0 eV, and can pull its centre too, which comes out at −5.84 eV, so neither is given as a value.", "Part of Mo 4d lies far down, among the s bands, which pull its lower mark down to −9.6 eV, and can pull its centre too, which comes out at −4.05 eV, so neither is given as a value.", "The remaining notes are on the crystal's structure and ground state.", "The crystal's strongest bonds, judged by their lengths, formed chains before its relaxation, and now form a three-dimensional network.", "The crystal lies 113 meV per atom above another structure of this formula, one from our own calculations in space group R3.", "The magnetic order is undecided, since the lowest states are too close to rank with confidence.", "The gap depends on the order: in r²SCAN+U+rVV10 and on the same k-points, another state, with opposed spins and no net moment, has a gap that is 0.21 eV wider.", "The electrons with a U may settle in several states, and this is the lowest that a search found in this cell.", "The gap in r²SCAN+U+rVV10 may be too narrow, but a U on Mo or W can also open a gap in a crystal that is really a metal."]}, "run_times": {"this_property": ["Our DFT code, r²SCAN+U+rVV10 single point with density of states (8 atoms, 5×5×5 k-mesh, 10×10×10 k-mesh for the density of states, spin-polarised): 20 s on 16 vCPUs (Intel Xeon)."]}}